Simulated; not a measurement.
{"material": "amorphous B₀.₆Si₀.₄O₁.₂₄N₀.₃₁ on 4H-SiC", "family": "amorphous insulators on GaN and silicon carbide", "design": {"channel": "4H-SiC", "host": "B", "guest": "Si", "share": 0.4, "nitrogen": 0.2}, "what": "one periodic stack of amorphous B₀.₆Si₀.₄O₁.₂₄N₀.₃₁ and 4H-SiC(0001), with two interfaces", "formula": "B29C120H24N17O68Si139", "method": "Quenched from the melt with the learned potential PET-MAD, and partly relaxed in r²SCAN with the channel's inner planes held. The barriers use this stack's line-up, HSE06 edges for the channel, and dielectric-dependent PBE0 edges for the vibrating glass. The channel is two mirrored halves, whose backs are capped with hydrogen and face each other across a gap.", "check_against_measurements": {"summary": "Barriers for holes were compared with 18 photoemission values from three groups, mostly of simple oxides on GaN. A change of insulator within one group's values was 0.63 eV off, against 1.03 eV for predicting no change, but among the metal oxides alone it was hardly better than predicting no change. Barriers for electrons failed the same check (1.6 eV off, no better than no change), and oxynitrides, the interface's own dipole and the other properties are unchecked.", "properties": {"barrier for holes": {"bar": "missed, with an error in a change of 0.63 eV, where 0.5 was allowed and predicting no change gives 1.03", "least_change_taken_as_resolved": "0.65 eV"}}, "failed": {"barrier for electrons": "an error in a change of 1.63 eV, against a bar of 0.50 and 1.60 for predicting no change"}}, "known_limit": "Against 12 measured cases on GaN and SiC, ten of this method's conduction edges were within about 0.8 eV, as often high as low. MgO's was about 3 eV too low, and that of an oxide of Al and Ti 1.5 eV too high. So a change in the barrier for electrons between insulators was no better than predicting none.", "caveats": ["By our own rule, a cell is partly crystallised if its cations' strongest Bragg peak is over half a perfect crystal's. Glassy ones have 0.15 to 0.4 of it, and some lie between.", "The hybrid's gaps of these glasses can miss those of real films by about 2 eV either way. Silica's is 9.9 eV against a measured 8.9 (Afanas'ev and Stesmans, 2000), and MgO's barriers on GaN are 2.3 eV for holes and 0.1 for electrons, against a measured 1.2 and 2.8 (Supardan and colleagues, 2019)."], "quench_ps": 13.8, "partly_crystallised": false, "strongest_bragg_peak_of_the_cations": 0.182, "barriers_ev": {"electrons": 4.117, "holes": 1.002}, "r2scan_gap_at_one_k_point_ev": 0.957, "largest_force_left_ev_angstrom": 0.064, "structure_from_learned_potential": {"lattice_angstrom": [[9.228, 5.328, 0.0], [-9.228, 5.328, 0.0], [0.0, 0.0, 48.074]], "sites_fractional": [["Si", 0.9961, 0.4992, 0.5697], ["Si", 0.1667, 0.8298, 0.571], ["Si", 0.9954, 0.9997, 0.5709], ["Si", 0.173, 0.3312, 0.5701], ["Si", 0.3356, 0.666, 0.5721], ["Si", 0.3301, 0.1663, 0.5692], ["Si", 0.5042, 0.5019, 0.5701], ["Si", 0.6587, 0.8416, 0.5706], ["Si", 0.496, 0.0023, 0.5678], ["Si", 0.6716, 0.3293, 0.57], ["Si", 0.8265, 0.665, 0.5721], ["Si", 0.833, 0.1655, 0.5619], ["C", 0.1645, 0.6631, 0.5578], ["C", 0.328, 0.9989, 0.5567], ["C", 0.1622, 0.1626, 0.5564], ["C", 0.3351, 0.4984, 0.5575], ["C", 0.4953, 0.8356, 0.5562], ["C", 0.5027, 0.3317, 0.5577], ["C", 0.6658, 0.6733, 0.5581], ["C", 0.8318, 0.9982, 0.5561], ["C", 0.6668, 0.1652, 0.5547], ["C", 0.8306, 0.5007, 0.5572], ["C", 0.9969, 0.8314, 0.5594], ["C", 0.0029, 0.3335, 0.558], ["Si", 0.1665, 0.6664, 0.5182], ["Si", 0.3316, 0.9992, 0.5175], ["Si", 0.1659, 0.1656, 0.5174], ["Si", 0.3341, 0.4999, 0.5181], ["Si", 0.4987, 0.8329, 0.5175], ["Si", 0.5007, 0.3333, 0.518], ["Si", 0.6664, 0.6681, 0.5182], ["Si", 0.8329, 0.9987, 0.5166], ["Si", 0.6662, 0.1664, 0.516], ["Si", 0.8325, 0.501, 0.5178], ["Si", 0.9994, 0.8327, 0.5186], ["Si", 0.0016, 0.3342, 0.5171], ["C", 0.1667, 0.5, 0.5047], ["C", 0.3333, 0.8333, 0.5047], ["C", 0.1667, 1.0, 0.5047], ["C", 0.3333, 0.3333, 0.5047], ["C", 0.5, 0.6667, 0.5047], ["C", 0.5, 0.1667, 0.5047], ["C", 0.6667, 0.5, 0.5047], ["C", 0.8333, 0.8333, 0.5047], ["C", 0.6667, 1.0, 0.5047], ["C", 0.8333, 0.3333, 0.5047], ["C", 0.0, 0.6667, 0.5047], ["C", 0.0, 0.1667, 0.5047], ["Si", 0.1667, 0.5, 0.4653], ["Si", 0.3333, 0.8333, 0.4653], ["Si", 0.1667, 1.0, 0.4653], ["Si", 0.3333, 0.3333, 0.4653], ["Si", 0.5, 0.6667, 0.4653], ["Si", 0.5, 0.1667, 0.4653], ["Si", 0.6667, 0.5, 0.4653], ["Si", 0.8333, 0.8333, 0.4653], ["Si", 0.6667, 1.0, 0.4653], ["Si", 0.8333, 0.3333, 0.4653], ["Si", 0.0, 0.6667, 0.4653], ["Si", 0.0, 0.1667, 0.4653], ["C", 0.1667, 0.6667, 0.4522], ["C", 0.3333, 0.0, 0.4522], ["C", 0.1667, 0.1667, 0.4522], ["C", 0.3333, 0.5, 0.4522], ["C", 0.5, 0.8333, 0.4522], ["C", 0.5, 0.3333, 0.4522], ["C", 0.6667, 0.6667, 0.4522], ["C", 0.8333, 0.0, 0.4522], ["C", 0.6667, 0.1667, 0.4522], ["C", 0.8333, 0.5, 0.4522], ["C", 0.0, 0.8333, 0.4522], ["C", 0.0, 0.3333, 0.4522], ["Si", 0.1667, 0.6667, 0.4129], ["Si", 0.3333, 0.0, 0.4129], ["Si", 0.1667, 0.1667, 0.4129], ["Si", 0.3333, 0.5, 0.4129], ["Si", 0.5, 0.8333, 0.4129], ["Si", 0.5, 0.3333, 0.4129], ["Si", 0.6667, 0.6667, 0.4129], ["Si", 0.8333, 0.0, 0.4129], ["Si", 0.6667, 0.1667, 0.4129], ["Si", 0.8333, 0.5, 0.4129], ["Si", 0.0, 0.8333, 0.4129], ["Si", 0.0, 0.3333, 0.4129], ["C", 1.0, 0.5, 0.3999], ["C", 0.1667, 0.8333, 0.3999], ["C", 0.0, 0.0, 0.3999], ["C", 0.1667, 0.3333, 0.3999], ["C", 0.3333, 0.6667, 0.3999], ["C", 0.3333, 0.1667, 0.3999], ["C", 0.5, 0.5, 0.3999], ["C", 0.6667, 0.8333, 0.3999], ["C", 0.5, 1.0, 0.3999], ["C", 0.6667, 0.3333, 0.3999], ["C", 0.8333, 0.6667, 0.3999], ["C", 0.8333, 0.1667, 0.3999], ["Si", 1.0, 0.5, 0.3605], ["Si", 0.1667, 0.8333, 0.3605], ["Si", 0.0, 0.0, 0.3605], ["Si", 0.1667, 0.3333, 0.3605], ["Si", 0.3333, 0.6667, 0.3605], ["Si", 0.3333, 0.1667, 0.3605], ["Si", 0.5, 0.5, 0.3605], ["Si", 0.6667, 0.8333, 0.3605], ["Si", 0.5, 1.0, 0.3605], ["Si", 0.6667, 0.3333, 0.3605], ["Si", 0.8333, 0.6667, 0.3605], ["Si", 0.8333, 0.1667, 0.3605], ["C", 0.1667, 0.6667, 0.3474], ["C", 0.3333, 0.0, 0.3474], ["C", 0.1667, 0.1667, 0.3474], ["C", 0.3333, 0.5, 0.3474], ["C", 0.5, 0.8333, 0.3474], ["C", 0.5, 0.3333, 0.3474], ["C", 0.6667, 0.6667, 0.3474], ["C", 0.8333, 0.0, 0.3474], ["C", 0.6667, 0.1667, 0.3474], ["C", 0.8333, 0.5, 0.3474], ["C", 0.0, 0.8333, 0.3474], ["C", 0.0, 0.3333, 0.3474], ["H", 0.1667, 0.6667, 0.3252], ["H", 0.3333, 0.0, 0.3252], ["H", 0.1667, 0.1667, 0.3252], ["H", 0.3333, 0.5, 0.3252], ["H", 0.5, 0.8333, 0.3252], ["H", 0.5, 0.3333, 0.3252], ["H", 0.6667, 0.6667, 0.3252], ["H", 0.8333, 0.0, 0.3252], ["H", 0.6667, 0.1667, 0.3252], ["H", 0.8333, 0.5, 0.3252], ["H", 0.0, 0.8333, 0.3252], ["H", 0.0, 0.3333, 0.3252], ["Si", 0.9975, 0.5046, 0.0025], ["Si", 0.1763, 0.8332, 0.0011], ["Si", 0.9973, 0.9942, 0.0001], ["Si", 0.1616, 0.3336, 1.0], ["Si", 0.3305, 0.6625, 0.0013], ["Si", 0.33, 0.1656, 0.0007], ["Si", 0.5, 0.4996, 0.9978], ["Si", 0.6633, 0.837, 0.9997], ["Si", 0.5037, 0.0105, 0.0003], ["Si", 0.6729, 0.3424, 0.9998], ["Si", 0.8377, 0.6736, 0.0005], ["Si", 0.8418, 0.174, 0.9996], ["C", 0.168, 0.6671, 0.0142], ["C", 0.3351, 0.0025, 0.014], ["C", 0.1632, 0.1663, 0.0121], ["C", 0.3338, 0.4976, 0.0125], ["C", 0.497, 0.8366, 0.0123], ["C", 0.5, 0.3334, 0.0117], ["C", 0.6664, 0.6696, 0.0117], ["C", 0.8335, 0.0018, 0.0124], ["C", 0.673, 0.1729, 0.0119], ["C", 0.8327, 0.5062, 0.0148], ["C", 0.0075, 0.8348, 0.0132], ["C", 0.0012, 0.3386, 0.0142], ["Si", 0.1668, 0.667, 0.0532], ["Si", 0.3333, 0.0001, 0.053], ["Si", 0.1658, 0.1665, 0.0522], ["Si", 0.3336, 0.4992, 0.0522], ["Si", 0.4996, 0.8342, 0.0523], ["Si", 0.5002, 0.3337, 0.0519], ["Si", 0.6662, 0.6668, 0.0519], ["Si", 0.8333, 0.0004, 0.0522], ["Si", 0.6681, 0.168, 0.0521], ["Si", 0.8327, 0.501, 0.0532], ["Si", 0.0017, 0.8334, 0.0527], ["Si", 0.0, 0.334, 0.0529], ["C", 0.1667, 0.5, 0.0654], ["C", 0.3333, 0.8333, 0.0654], ["C", 0.1667, 1.0, 0.0654], ["C", 0.3333, 0.3333, 0.0654], ["C", 0.5, 0.6667, 0.0654], ["C", 0.5, 0.1667, 0.0654], ["C", 0.6667, 0.5, 0.0654], ["C", 0.8333, 0.8333, 0.0654], ["C", 0.6667, 1.0, 0.0654], ["C", 0.8333, 0.3333, 0.0654], ["C", 0.0, 0.6667, 0.0654], ["C", 0.0, 0.1667, 0.0654], ["Si", 0.1667, 0.5, 0.1047], ["Si", 0.3333, 0.8333, 0.1047], ["Si", 0.1667, 1.0, 0.1047], ["Si", 0.3333, 0.3333, 0.1047], ["Si", 0.5, 0.6667, 0.1047], ["Si", 0.5, 0.1667, 0.1047], ["Si", 0.6667, 0.5, 0.1047], ["Si", 0.8333, 0.8333, 0.1047], ["Si", 0.6667, 1.0, 0.1047], ["Si", 0.8333, 0.3333, 0.1047], ["Si", 0.0, 0.6667, 0.1047], ["Si", 0.0, 0.1667, 0.1047], ["C", 0.1667, 0.6667, 0.1179], ["C", 0.3333, 0.0, 0.1179], ["C", 0.1667, 0.1667, 0.1179], ["C", 0.3333, 0.5, 0.1179], ["C", 0.5, 0.8333, 0.1179], ["C", 0.5, 0.3333, 0.1179], ["C", 0.6667, 0.6667, 0.1179], ["C", 0.8333, 0.0, 0.1179], ["C", 0.6667, 0.1667, 0.1179], ["C", 0.8333, 0.5, 0.1179], ["C", 0.0, 0.8333, 0.1179], ["C", 0.0, 0.3333, 0.1179], ["Si", 0.1667, 0.6667, 0.1571], ["Si", 0.3333, 0.0, 0.1571], ["Si", 0.1667, 0.1667, 0.1571], ["Si", 0.3333, 0.5, 0.1571], ["Si", 0.5, 0.8333, 0.1571], ["Si", 0.5, 0.3333, 0.1571], ["Si", 0.6667, 0.6667, 0.1571], ["Si", 0.8333, 0.0, 0.1571], ["Si", 0.6667, 0.1667, 0.1571], ["Si", 0.8333, 0.5, 0.1571], ["Si", 0.0, 0.8333, 0.1571], ["Si", 0.0, 0.3333, 0.1571], ["C", 1.0, 0.5, 0.1701], ["C", 0.1667, 0.8333, 0.1701], ["C", 0.0, 0.0, 0.1701], ["C", 0.1667, 0.3333, 0.1701], ["C", 0.3333, 0.6667, 0.1701], ["C", 0.3333, 0.1667, 0.1701], ["C", 0.5, 0.5, 0.1701], ["C", 0.6667, 0.8333, 0.1701], ["C", 0.5, 1.0, 0.1701], ["C", 0.6667, 0.3333, 0.1701], ["C", 0.8333, 0.6667, 0.1701], ["C", 0.8333, 0.1667, 0.1701], ["Si", 1.0, 0.5, 0.2095], ["Si", 0.1667, 0.8333, 0.2095], ["Si", 0.0, 0.0, 0.2095], ["Si", 0.1667, 0.3333, 0.2095], ["Si", 0.3333, 0.6667, 0.2095], ["Si", 0.3333, 0.1667, 0.2095], ["Si", 0.5, 0.5, 0.2095], ["Si", 0.6667, 0.8333, 0.2095], ["Si", 0.5, 1.0, 0.2095], ["Si", 0.6667, 0.3333, 0.2095], ["Si", 0.8333, 0.6667, 0.2095], ["Si", 0.8333, 0.1667, 0.2095], ["C", 0.1667, 0.6667, 0.2226], ["C", 0.3333, 0.0, 0.2226], ["C", 0.1667, 0.1667, 0.2226], ["C", 0.3333, 0.5, 0.2226], ["C", 0.5, 0.8333, 0.2226], ["C", 0.5, 0.3333, 0.2226], ["C", 0.6667, 0.6667, 0.2226], ["C", 0.8333, 0.0, 0.2226], ["C", 0.6667, 0.1667, 0.2226], ["C", 0.8333, 0.5, 0.2226], ["C", 0.0, 0.8333, 0.2226], ["C", 0.0, 0.3333, 0.2226], ["H", 0.1667, 0.6667, 0.2449], ["H", 0.3333, 0.0, 0.2449], ["H", 0.1667, 0.1667, 0.2449], ["H", 0.3333, 0.5, 0.2449], ["H", 0.5, 0.8333, 0.2449], ["H", 0.5, 0.3333, 0.2449], ["H", 0.6667, 0.6667, 0.2449], ["H", 0.8333, 0.0, 0.2449], ["H", 0.6667, 0.1667, 0.2449], ["H", 0.8333, 0.5, 0.2449], ["H", 0.0, 0.8333, 0.2449], ["H", 0.0, 0.3333, 0.2449], ["N", 0.8013, 0.645, 0.6087], ["O", 0.9484, 0.0907, 0.8525], ["Si", 0.531, 0.2611, 0.8484], ["B", 0.0082, 0.2327, 0.7439], ["Si", 0.0191, 0.4876, 0.9121], ["O", 0.7538, 0.1872, 0.687], ["O", 0.8842, 0.5075, 0.8339], ["O", 0.5261, 0.4159, 0.6966], ["Si", 0.5067, 0.5064, 0.9298], ["O", 0.4732, 0.0105, 0.7961], ["O", 0.2284, 0.8414, 0.964], ["O", 0.5831, 0.2443, 0.667], ["B", 0.7939, 0.7235, 0.7331], ["O", 0.727, 0.9561, 0.9169], ["Si", 0.7386, 0.8703, 0.8081], ["O", 0.9742, 0.0917, 0.9058], ["N", 0.7023, 0.301, 0.6052], ["O", 0.4443, 0.8327, 0.9309], ["Si", 0.2609, 0.4582, 0.7457], ["O", 0.8891, 0.517, 0.9216], ["O", 0.3922, 0.8706, 0.838], ["O", 0.4932, 0.4909, 0.9641], ["O", 0.0079, 0.3483, 0.9276], ["O", 0.9701, 0.4753, 0.6034], ["O", 0.6937, 0.9081, 0.7774], ["Si", 0.8521, 0.3875, 0.8577], ["N", 0.2084, 0.2969, 0.873], ["B", 0.494, 0.7527, 0.6782], ["O", 0.3146, 0.9909, 0.9202], ["O", 0.6682, 0.8949, 0.6027], ["O", 0.2463, 0.5017, 0.7766], ["B", 0.7992, 0.1825, 0.7132], ["O", 0.7028, 0.3803, 0.9663], ["N", 0.5074, 0.7945, 0.649], ["O", 0.7978, 0.4969, 0.6852], ["O", 0.9257, 0.1484, 0.7652], ["N", 0.6563, 0.1001, 0.6402], ["O", 0.1384, 0.9692, 0.8002], ["B", 0.3005, 0.3116, 0.8974], ["B", 0.2539, 0.2447, 0.6164], ["N", 0.615, 0.7186, 0.8222], ["B", 0.9016, 0.8275, 0.9513], ["O", 0.9738, 0.0102, 0.6047], ["O", 0.0063, 0.7195, 0.8067], ["B", 0.846, 0.1161, 0.8418], ["N", 0.6845, 0.3541, 0.871], ["Si", 0.2996, 0.3503, 0.8412], ["N", 0.9461, 0.275, 0.7212], ["Si", 0.6565, 0.938, 0.6353], ["O", 0.985, 0.5209, 0.969], ["B", 0.0003, 0.6, 0.8183], ["Si", 0.5944, 0.827, 0.9341], ["O", 0.7109, 0.1784, 0.7842], ["B", 0.0013, 0.8435, 0.804], ["O", 0.4627, 0.3691, 0.8466], ["B", 0.5927, 0.1446, 0.8005], ["O", 0.3481, 0.4274, 0.9148], ["O", 0.8886, 0.8671, 0.8062], ["Si", 0.5169, 0.5521, 0.7089], ["B", 0.8989, 0.4772, 0.6713], ["O", 0.6512, 0.8439, 0.9662], ["O", 0.1894, 0.3142, 0.604], ["B", 0.3565, 0.9436, 0.8568], ["O", 0.5076, 0.044, 0.6007], ["B", 0.0048, 0.2907, 0.9529], ["Si", 0.2803, 0.0391, 0.8882], ["B", 0.9189, 0.7253, 0.6296], ["O", 0.8551, 0.4004, 0.6465], ["B", 0.599, 0.9496, 0.7172], ["O", 0.1755, 0.8294, 0.6047], ["O", 0.5309, 0.4995, 0.6037], ["Si", 0.2834, 0.731, 0.9431], ["B", 0.6661, 0.1777, 0.6654], ["O", 0.5959, 0.2448, 0.8187], ["B", 0.4103, 0.8821, 0.8101], ["O", 0.3654, 0.7565, 0.7957], ["O", 0.8211, 0.981, 0.6452], ["O", 0.5645, 0.6749, 0.9229], ["O", 0.1194, 0.0071, 0.8766], ["O", 0.0215, 0.5078, 0.6845], ["O", 0.2579, 0.744, 0.6433], ["B", 0.374, 0.7348, 0.6312], ["N", 0.616, 0.4552, 0.9157], ["O", 0.1056, 0.5632, 0.8144], ["Si", 0.2602, 0.5881, 0.8046], ["O", 0.3311, 0.2061, 0.9028], ["O", 0.2524, 0.2351, 0.645], ["B", 0.6542, 0.4098, 0.8943], ["O", 0.9874, 0.4563, 0.8795], ["O", 0.6328, 0.5026, 0.6463], ["N", 0.8558, 0.684, 0.964], ["O", 0.0132, 0.6839, 0.6394], ["O", 0.17, 0.6343, 0.9201], ["O", 0.9744, 0.9553, 0.9668], ["Si", 0.0792, 0.4146, 0.7007], ["B", 0.2001, 0.293, 0.662], ["Si", 0.8448, 0.5234, 0.9531], ["O", 0.133, 0.325, 0.9662], ["O", 0.3058, 0.6419, 0.9677], ["N", 0.36, 0.6735, 0.6053], ["O", 0.8995, 0.7697, 0.7483], ["B", 0.8452, 0.3974, 0.6185], ["O", 0.3133, 0.1363, 0.9666], ["B", 0.6179, 0.1522, 0.6159], ["O", 0.4253, 0.5048, 0.7373], ["Si", 0.6322, 0.4119, 0.6733], ["Si", 0.0648, 0.1238, 0.8766], ["N", 0.339, 0.5251, 0.8295], ["Si", 0.75, 0.0716, 0.7665], ["B", 0.1532, 0.7504, 0.6292], ["O", 0.7496, 0.0116, 0.8245], ["O", 0.8347, 0.2361, 0.8469], ["O", 0.9369, 0.8483, 0.6411], ["N", 0.5247, 0.8489, 0.7004], ["B", 0.1743, 0.1001, 0.8078], ["O", 0.2515, 0.8721, 0.8758], ["O", 0.3174, 0.1778, 0.6031], ["B", 0.4851, 0.6235, 0.8273], ["N", 0.2144, 0.2282, 0.8163], ["O", 0.8729, 0.1981, 0.9657], ["O", 0.1543, 0.2834, 0.7444], ["B", 0.8613, 0.9675, 0.9157], ["O", 0.6825, 0.6795, 0.7168], ["Si", 0.3483, 0.0214, 0.9518], ["B", 0.9076, 0.9477, 0.6298], ["N", 0.4124, 0.0975, 0.8613], ["O", 0.4597, 0.6117, 0.6841], ["N", 0.6969, 0.0682, 0.7322], ["O", 0.198, 0.5253, 0.7231], ["N", 0.1478, 0.3439, 0.679], ["O", 0.874, 0.8487, 0.9247], ["B", 0.6534, 0.5486, 0.6196], ["O", 0.4955, 0.0394, 0.9665]]}, "structure_after_r2scan": {"lattice_angstrom": [[9.228, 5.328, 0.0], [-9.228, 5.328, 0.0], [0.0, 0.0, 48.074]], "sites_fractional": [["Si", 0.998, 0.4993, 0.5696], ["Si", 0.1685, 0.8289, 0.5713], ["Si", 0.9969, 0.0001, 0.5709], ["Si", 0.1744, 0.3311, 0.5703], ["Si", 0.3383, 0.6657, 0.572], ["Si", 0.3311, 0.1656, 0.5692], ["Si", 0.5058, 0.5019, 0.5708], ["Si", 0.6589, 0.8408, 0.5708], ["Si", 0.4974, 0.0021, 0.5682], ["Si", 0.6736, 0.3282, 0.5705], ["Si", 0.8285, 0.6647, 0.5724], ["Si", 0.8333, 0.1644, 0.5624], ["C", 0.1663, 0.663, 0.5576], ["C", 0.3292, 0.9983, 0.5569], ["C", 0.1632, 0.1626, 0.5563], ["C", 0.3365, 0.4977, 0.5574], ["C", 0.4965, 0.8358, 0.556], ["C", 0.5039, 0.3311, 0.5579], ["C", 0.6672, 0.673, 0.5583], ["C", 0.8326, 0.9977, 0.556], ["C", 0.6674, 0.1645, 0.5547], ["C", 0.8318, 0.5003, 0.5572], ["C", 0.999, 0.8317, 0.5596], ["C", 0.0037, 0.3327, 0.558], ["Si", 0.1667, 0.6664, 0.5184], ["Si", 0.3317, 0.9988, 0.5177], ["Si", 0.1661, 0.1656, 0.5176], ["Si", 0.3344, 0.4996, 0.5183], ["Si", 0.4989, 0.8332, 0.5176], ["Si", 0.5011, 0.3332, 0.5182], ["Si", 0.6665, 0.6681, 0.5185], ["Si", 0.8329, 0.9988, 0.5168], ["Si", 0.6661, 0.1659, 0.5161], ["Si", 0.8326, 0.5008, 0.518], ["Si", 0.9998, 0.8327, 0.5189], ["Si", 0.0016, 0.3337, 0.5172], ["C", 0.1667, 0.5, 0.5047], ["C", 0.3333, 0.8333, 0.5047], ["C", 0.1667, 1.0, 0.5047], ["C", 0.3333, 0.3333, 0.5047], ["C", 0.5, 0.6667, 0.5047], ["C", 0.5, 0.1667, 0.5047], ["C", 0.6667, 0.5, 0.5047], ["C", 0.8333, 0.8333, 0.5047], ["C", 0.6667, 1.0, 0.5047], ["C", 0.8333, 0.3333, 0.5047], ["C", 0.0, 0.6667, 0.5047], ["C", 0.0, 0.1667, 0.5047], ["Si", 0.1667, 0.5, 0.4653], ["Si", 0.3333, 0.8333, 0.4653], ["Si", 0.1667, 1.0, 0.4653], ["Si", 0.3333, 0.3333, 0.4653], ["Si", 0.5, 0.6667, 0.4653], ["Si", 0.5, 0.1667, 0.4653], ["Si", 0.6667, 0.5, 0.4653], ["Si", 0.8333, 0.8333, 0.4653], ["Si", 0.6667, 1.0, 0.4653], ["Si", 0.8333, 0.3333, 0.4653], ["Si", 0.0, 0.6667, 0.4653], ["Si", 0.0, 0.1667, 0.4653], ["C", 0.1667, 0.6667, 0.4522], ["C", 0.3333, 0.0, 0.4522], ["C", 0.1667, 0.1667, 0.4522], ["C", 0.3333, 0.5, 0.4522], ["C", 0.5, 0.8333, 0.4522], ["C", 0.5, 0.3333, 0.4522], ["C", 0.6667, 0.6667, 0.4522], ["C", 0.8333, 0.0, 0.4522], ["C", 0.6667, 0.1667, 0.4522], ["C", 0.8333, 0.5, 0.4522], ["C", 0.0, 0.8333, 0.4522], ["C", 0.0, 0.3333, 0.4522], ["Si", 0.1667, 0.6667, 0.4129], ["Si", 0.3333, 0.0, 0.4129], ["Si", 0.1667, 0.1667, 0.4129], ["Si", 0.3333, 0.5, 0.4129], ["Si", 0.5, 0.8333, 0.4129], ["Si", 0.5, 0.3333, 0.4129], ["Si", 0.6667, 0.6667, 0.4129], ["Si", 0.8333, 0.0, 0.4129], ["Si", 0.6667, 0.1667, 0.4129], ["Si", 0.8333, 0.5, 0.4129], ["Si", 0.0, 0.8333, 0.4129], ["Si", 0.0, 0.3333, 0.4129], ["C", 1.0, 0.5, 0.3999], ["C", 0.1667, 0.8333, 0.3999], ["C", 0.0, 0.0, 0.3999], ["C", 0.1667, 0.3333, 0.3999], ["C", 0.3333, 0.6667, 0.3999], ["C", 0.3333, 0.1667, 0.3999], ["C", 0.5, 0.5, 0.3999], ["C", 0.6667, 0.8333, 0.3999], ["C", 0.5, 1.0, 0.3999], ["C", 0.6667, 0.3333, 0.3999], ["C", 0.8333, 0.6667, 0.3999], ["C", 0.8333, 0.1667, 0.3999], ["Si", 1.0, 0.5, 0.3605], ["Si", 0.1667, 0.8333, 0.3605], ["Si", 0.0, 0.0, 0.3605], ["Si", 0.1667, 0.3333, 0.3605], ["Si", 0.3333, 0.6667, 0.3605], ["Si", 0.3333, 0.1667, 0.3605], ["Si", 0.5, 0.5, 0.3605], ["Si", 0.6667, 0.8333, 0.3605], ["Si", 0.5, 1.0, 0.3605], ["Si", 0.6667, 0.3333, 0.3605], ["Si", 0.8333, 0.6667, 0.3605], ["Si", 0.8333, 0.1667, 0.3605], ["C", 0.1667, 0.6667, 0.3474], ["C", 0.3333, 0.0, 0.3474], ["C", 0.1667, 0.1667, 0.3474], ["C", 0.3333, 0.5, 0.3474], ["C", 0.5, 0.8333, 0.3474], ["C", 0.5, 0.3333, 0.3474], ["C", 0.6667, 0.6667, 0.3474], ["C", 0.8333, 0.0, 0.3474], ["C", 0.6667, 0.1667, 0.3474], ["C", 0.8333, 0.5, 0.3474], ["C", 0.0, 0.8333, 0.3474], ["C", 0.0, 0.3333, 0.3474], ["H", 0.1667, 0.6667, 0.3252], ["H", 0.3333, 0.0, 0.3252], ["H", 0.1667, 0.1667, 0.3252], ["H", 0.3333, 0.5, 0.3252], ["H", 0.5, 0.8333, 0.3252], ["H", 0.5, 0.3333, 0.3252], ["H", 0.6667, 0.6667, 0.3252], ["H", 0.8333, 0.0, 0.3252], ["H", 0.6667, 0.1667, 0.3252], ["H", 0.8333, 0.5, 0.3252], ["H", 0.0, 0.8333, 0.3252], ["H", 0.0, 0.3333, 0.3252], ["Si", 0.9972, 0.5026, 0.0022], ["Si", 0.1755, 0.8313, 0.0011], ["Si", 0.9965, 0.992, 0.9999], ["Si", 0.1617, 0.332, 0.9998], ["Si", 0.3304, 0.6616, 0.0011], ["Si", 0.3297, 0.164, 0.0005], ["Si", 0.5001, 0.4983, 0.9979], ["Si", 0.6629, 0.8352, 0.9995], ["Si", 0.503, 0.0085, 0.0003], ["Si", 0.6724, 0.34, 0.9998], ["Si", 0.8372, 0.6709, 0.0004], ["Si", 0.8414, 0.1717, 0.9994], ["C", 0.1675, 0.6654, 0.0142], ["C", 0.3345, 0.0009, 0.0142], ["C", 0.163, 0.1646, 0.0121], ["C", 0.3337, 0.4966, 0.0124], ["C", 0.497, 0.8353, 0.0124], ["C", 0.4998, 0.3319, 0.0118], ["C", 0.6663, 0.6683, 0.0118], ["C", 0.833, 0.9999, 0.0124], ["C", 0.6726, 0.171, 0.012], ["C", 0.8324, 0.5038, 0.0148], ["C", 0.007, 0.833, 0.0133], ["C", 0.0009, 0.337, 0.0142], ["Si", 0.1666, 0.6666, 0.053], ["Si", 0.3332, 0.9998, 0.0529], ["Si", 0.1656, 0.1661, 0.052], ["Si", 0.3334, 0.4989, 0.052], ["Si", 0.4994, 0.8339, 0.0521], ["Si", 0.5001, 0.3333, 0.0518], ["Si", 0.6662, 0.6666, 0.0517], ["Si", 0.8332, 0.0001, 0.052], ["Si", 0.6682, 0.1676, 0.0519], ["Si", 0.8327, 0.5007, 0.0531], ["Si", 0.0017, 0.8331, 0.0525], ["Si", 1.0, 0.3338, 0.0527], ["C", 0.1667, 0.5, 0.0654], ["C", 0.3333, 0.8333, 0.0654], ["C", 0.1667, 1.0, 0.0654], ["C", 0.3333, 0.3333, 0.0654], ["C", 0.5, 0.6667, 0.0654], ["C", 0.5, 0.1667, 0.0654], ["C", 0.6667, 0.5, 0.0654], ["C", 0.8333, 0.8333, 0.0654], ["C", 0.6667, 1.0, 0.0654], ["C", 0.8333, 0.3333, 0.0654], ["C", 0.0, 0.6667, 0.0654], ["C", 0.0, 0.1667, 0.0654], ["Si", 0.1667, 0.5, 0.1047], ["Si", 0.3333, 0.8333, 0.1047], ["Si", 0.1667, 1.0, 0.1047], ["Si", 0.3333, 0.3333, 0.1047], ["Si", 0.5, 0.6667, 0.1047], ["Si", 0.5, 0.1667, 0.1047], ["Si", 0.6667, 0.5, 0.1047], ["Si", 0.8333, 0.8333, 0.1047], ["Si", 0.6667, 1.0, 0.1047], ["Si", 0.8333, 0.3333, 0.1047], ["Si", 0.0, 0.6667, 0.1047], ["Si", 0.0, 0.1667, 0.1047], ["C", 0.1667, 0.6667, 0.1179], ["C", 0.3333, 0.0, 0.1179], ["C", 0.1667, 0.1667, 0.1179], ["C", 0.3333, 0.5, 0.1179], ["C", 0.5, 0.8333, 0.1179], ["C", 0.5, 0.3333, 0.1179], ["C", 0.6667, 0.6667, 0.1179], ["C", 0.8333, 0.0, 0.1179], ["C", 0.6667, 0.1667, 0.1179], ["C", 0.8333, 0.5, 0.1179], ["C", 0.0, 0.8333, 0.1179], ["C", 0.0, 0.3333, 0.1179], ["Si", 0.1667, 0.6667, 0.1571], ["Si", 0.3333, 0.0, 0.1571], ["Si", 0.1667, 0.1667, 0.1571], ["Si", 0.3333, 0.5, 0.1571], ["Si", 0.5, 0.8333, 0.1571], ["Si", 0.5, 0.3333, 0.1571], ["Si", 0.6667, 0.6667, 0.1571], ["Si", 0.8333, 0.0, 0.1571], ["Si", 0.6667, 0.1667, 0.1571], ["Si", 0.8333, 0.5, 0.1571], ["Si", 0.0, 0.8333, 0.1571], ["Si", 0.0, 0.3333, 0.1571], ["C", 1.0, 0.5, 0.1701], ["C", 0.1667, 0.8333, 0.1701], ["C", 0.0, 0.0, 0.1701], ["C", 0.1667, 0.3333, 0.1701], ["C", 0.3333, 0.6667, 0.1701], ["C", 0.3333, 0.1667, 0.1701], ["C", 0.5, 0.5, 0.1701], ["C", 0.6667, 0.8333, 0.1701], ["C", 0.5, 1.0, 0.1701], ["C", 0.6667, 0.3333, 0.1701], ["C", 0.8333, 0.6667, 0.1701], ["C", 0.8333, 0.1667, 0.1701], ["Si", 1.0, 0.5, 0.2095], ["Si", 0.1667, 0.8333, 0.2095], ["Si", 0.0, 0.0, 0.2095], ["Si", 0.1667, 0.3333, 0.2095], ["Si", 0.3333, 0.6667, 0.2095], ["Si", 0.3333, 0.1667, 0.2095], ["Si", 0.5, 0.5, 0.2095], ["Si", 0.6667, 0.8333, 0.2095], ["Si", 0.5, 1.0, 0.2095], ["Si", 0.6667, 0.3333, 0.2095], ["Si", 0.8333, 0.6667, 0.2095], ["Si", 0.8333, 0.1667, 0.2095], ["C", 0.1667, 0.6667, 0.2226], ["C", 0.3333, 0.0, 0.2226], ["C", 0.1667, 0.1667, 0.2226], ["C", 0.3333, 0.5, 0.2226], ["C", 0.5, 0.8333, 0.2226], ["C", 0.5, 0.3333, 0.2226], ["C", 0.6667, 0.6667, 0.2226], ["C", 0.8333, 0.0, 0.2226], ["C", 0.6667, 0.1667, 0.2226], ["C", 0.8333, 0.5, 0.2226], ["C", 0.0, 0.8333, 0.2226], ["C", 0.0, 0.3333, 0.2226], ["H", 0.1667, 0.6667, 0.2449], ["H", 0.3333, 0.0, 0.2449], ["H", 0.1667, 0.1667, 0.2449], ["H", 0.3333, 0.5, 0.2449], ["H", 0.5, 0.8333, 0.2449], ["H", 0.5, 0.3333, 0.2449], ["H", 0.6667, 0.6667, 0.2449], ["H", 0.8333, 0.0, 0.2449], ["H", 0.6667, 0.1667, 0.2449], ["H", 0.8333, 0.5, 0.2449], ["H", 0.0, 0.8333, 0.2449], ["H", 0.0, 0.3333, 0.2449], ["N", 0.8061, 0.6466, 0.6089], ["O", 0.9445, 0.0829, 0.8554], ["Si", 0.5338, 0.2519, 0.8495], ["B", 0.0118, 0.2249, 0.7454], ["Si", 0.0212, 0.4847, 0.9119], ["O", 0.7608, 0.1821, 0.6877], ["O", 0.886, 0.5043, 0.8344], ["O", 0.5477, 0.4264, 0.698], ["Si", 0.509, 0.5022, 0.9301], ["O", 0.4724, 0.9997, 0.7992], ["O", 0.2282, 0.8391, 0.9646], ["O", 0.5968, 0.249, 0.668], ["B", 0.7994, 0.7255, 0.7374], ["O", 0.7297, 0.9519, 0.9168], ["Si", 0.7417, 0.8616, 0.8096], ["O", 0.9812, 0.0864, 0.9081], ["N", 0.7101, 0.2993, 0.6055], ["O", 0.4471, 0.8318, 0.9307], ["Si", 0.2662, 0.4506, 0.7475], ["O", 0.8907, 0.5129, 0.9214], ["O", 0.4112, 0.8641, 0.8415], ["O", 0.4959, 0.4899, 0.9644], ["O", 0.0083, 0.3453, 0.9276], ["O", 0.9759, 0.4787, 0.6032], ["O", 0.6966, 0.8954, 0.7785], ["Si", 0.8545, 0.3833, 0.8579], ["N", 0.2104, 0.2882, 0.8744], ["B", 0.4978, 0.7543, 0.6789], ["O", 0.3092, 0.9784, 0.9209], ["O", 0.6717, 0.9011, 0.6024], ["O", 0.2567, 0.4962, 0.7785], ["B", 0.8049, 0.1742, 0.714], ["O", 0.7021, 0.3753, 0.9664], ["N", 0.5117, 0.7875, 0.6489], ["O", 0.8155, 0.5024, 0.684], ["O", 0.9273, 0.1386, 0.7663], ["N", 0.6593, 0.0976, 0.6407], ["O", 0.1382, 0.9668, 0.8005], ["B", 0.3019, 0.3017, 0.8985], ["B", 0.2534, 0.2414, 0.6165], ["N", 0.6177, 0.7159, 0.8255], ["B", 0.9009, 0.8216, 0.9514], ["O", 0.9762, 0.0148, 0.6045], ["O", 0.0218, 0.7183, 0.8077], ["B", 0.8486, 0.1114, 0.8427], ["N", 0.6882, 0.3492, 0.8719], ["Si", 0.2997, 0.3411, 0.8425], ["N", 0.9516, 0.2663, 0.7222], ["Si", 0.6586, 0.9348, 0.6357], ["O", 0.9828, 0.5164, 0.9688], ["B", 0.0054, 0.5938, 0.819], ["Si", 0.5956, 0.8233, 0.9338], ["O", 0.7075, 0.1633, 0.7847], ["B", 0.0059, 0.8367, 0.8051], ["O", 0.4608, 0.3553, 0.8476], ["B", 0.5934, 0.1337, 0.802], ["O", 0.3493, 0.4174, 0.9162], ["O", 0.8881, 0.8509, 0.8084], ["Si", 0.5284, 0.5559, 0.7109], ["B", 0.9125, 0.4732, 0.6711], ["O", 0.6507, 0.842, 0.966], ["O", 0.1923, 0.3145, 0.6041], ["B", 0.3655, 0.9347, 0.8589], ["O", 0.5101, 0.0464, 0.6008], ["B", 0.0048, 0.2873, 0.9528], ["Si", 0.2803, 0.0291, 0.8884], ["B", 0.9258, 0.7257, 0.6297], ["O", 0.8681, 0.3942, 0.6464], ["B", 0.597, 0.9455, 0.7176], ["O", 0.1788, 0.8245, 0.6049], ["O", 0.5361, 0.4981, 0.6041], ["Si", 0.2858, 0.731, 0.9427], ["B", 0.6743, 0.1762, 0.6663], ["O", 0.5995, 0.2373, 0.8197], ["B", 0.4176, 0.8726, 0.8133], ["O", 0.3664, 0.7473, 0.7987], ["O", 0.8225, 0.9742, 0.6452], ["O", 0.5624, 0.6696, 0.923], ["O", 0.12, 0.9989, 0.8773], ["O", 0.0317, 0.497, 0.6847], ["O", 0.2595, 0.7309, 0.6426], ["B", 0.3794, 0.7267, 0.631], ["N", 0.6218, 0.4538, 0.9167], ["O", 0.1053, 0.5494, 0.8156], ["Si", 0.2628, 0.5779, 0.8067], ["O", 0.3321, 0.1958, 0.9041], ["O", 0.2517, 0.2284, 0.6449], ["B", 0.6596, 0.4079, 0.8951], ["O", 0.9915, 0.453, 0.8794], ["O", 0.6396, 0.5022, 0.6467], ["N", 0.8558, 0.6792, 0.9641], ["O", 0.0174, 0.6809, 0.6396], ["O", 0.171, 0.6317, 0.9203], ["O", 0.9726, 0.9504, 0.9668], ["Si", 0.0874, 0.4069, 0.7025], ["B", 0.2075, 0.2879, 0.6635], ["Si", 0.8423, 0.5183, 0.9526], ["O", 0.1329, 0.3219, 0.9662], ["O", 0.3075, 0.6426, 0.9676], ["N", 0.3714, 0.6719, 0.6048], ["O", 0.905, 0.7675, 0.7524], ["B", 0.853, 0.3957, 0.6187], ["O", 0.3111, 0.1328, 0.9667], ["B", 0.6222, 0.1507, 0.6165], ["O", 0.4297, 0.4968, 0.7384], ["Si", 0.6471, 0.4171, 0.674], ["Si", 0.0663, 0.1166, 0.8781], ["N", 0.342, 0.5174, 0.8317], ["Si", 0.7514, 0.059, 0.7674], ["B", 0.1564, 0.7436, 0.6292], ["O", 0.7584, 0.0088, 0.8245], ["O", 0.8376, 0.2325, 0.847], ["O", 0.9509, 0.8532, 0.64], ["N", 0.5162, 0.8544, 0.6995], ["B", 0.171, 0.096, 0.8086], ["O", 0.2527, 0.8623, 0.8764], ["O", 0.3167, 0.1749, 0.603], ["B", 0.4881, 0.6175, 0.8302], ["N", 0.208, 0.223, 0.8175], ["O", 0.873, 0.194, 0.9657], ["O", 0.1583, 0.2761, 0.7465], ["B", 0.8636, 0.962, 0.9164], ["O", 0.6897, 0.6863, 0.7207], ["Si", 0.3467, 0.0183, 0.9521], ["B", 0.9132, 0.9482, 0.6297], ["N", 0.418, 0.0886, 0.863], ["O", 0.4741, 0.6183, 0.6863], ["N", 0.7023, 0.0586, 0.7328], ["O", 0.2013, 0.5184, 0.7254], ["N", 0.1659, 0.3406, 0.6822], ["O", 0.8715, 0.8401, 0.9249], ["B", 0.6593, 0.5491, 0.6201], ["O", 0.4944, 0.038, 0.9666]]}, "definitions": "The barrier for holes is the channel's valence edge less the insulator's, and that for electrons is the insulator's conduction edge less the channel's. By our own rule, the glass's valence edge passes over one filled level for every 20 anions, which in oxides usually puts it 0.2 to 0.7 eV under the highest, and with nitrogen can put it further. Its conduction edge passes over up to as many empty levels that are spread over fewer than ten atoms.", "run_times": ["r²SCAN and HSE06 on the channel's crystal (8 atoms): 8 s on 16 vCPUs (Intel Xeon).", "melt, quench and vibrations of the glass with PET-MAD, 6 runs (127 atoms): 1,060 to 2,580 s each on 4 vCPUs (AMD EPYC, Intel Xeon).", "r²SCAN relaxation of the glass in the DFT code, 6 runs (127 atoms): 140 to 562 s each on 16 vCPUs (AMD EPYC, Intel Xeon).", "levels of the glass in the DFT code, once with HSE06 and twice with dielectric-dependent PBE0, 6 runs (127 atoms): 195 to 533 s each on 16 vCPUs (AMD EPYC, Intel Xeon).", "melt and quench of the insulator on the channel with PET-MAD, 10 runs (301 atoms): 1,442 to 1,920 s each on 16 vCPUs (AMD EPYC).", "r²SCAN relaxation of the stack in the DFT code, 10 runs (397 atoms): 158 to 497 s each on 16 vCPUs (AMD EPYC, Intel Xeon)."]}